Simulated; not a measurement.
{"formula": "Hg2CdSeS2", "space_group": "Cmc2_1", "property": "second-order optical susceptibility", "method": {"name": "r²SCAN perturbation theory to third order, for the electrons at low frequency with the ions held, on the structure from r²SCAN+rVV10", "program": "The DFT code, with our own scripts for the figures over directions", "known_error": "The error of these figures isn't known, since our tests against measurement counted no such run."}, "notes": ["The response has local fields but no excitons, and keeps r²SCAN's own gap, which is about 0.3 eV on its k-mesh, though a mesh can miss the band edges.", "The values leave out spin–orbit coupling."], "caution": "Some of these results are doubtful; see the notes after them.", "values": {"powder_d_pm_per_V": null, "largest_d_with_pump_and_harmonic_polarised_alike_pm_per_V": null}, "structure": {"cell": {"a": 12.642, "b": 7.3, "c": 6.891}, "sites": [["Hg", "8b", 0.1714, 0.1621, 0], ["Cd", "4a", 0, 0.3235, 0.4831], ["Se", "4a", 0, 0.3321, 0.8667], ["S", "8b", 0.1674, 0.1657, 0.371]], "relaxed_in": "r²SCAN+rVV10", "starting_structure": "a calculated one from the Alexandria database"}, "ground_state": {"method": "r²SCAN+rVV10", "program": "dft", "energy_above_hull_meV_per_atom": 43, "magnetic_order": "none"}, "notes_on_the_results": {"notes": ["This run failed a check, so its figures are only in these notes, as calculated, and aren't given as values. In r²SCAN+rVV10 the gap is only 0.25 eV, under our limit of 0.3 eV, below which a response of third order may be far off. In r²SCAN+rVV10 the least direct gap is only 0.25 eV, under our limit of 0.7 eV, below which a response of third order depends strongly on the gap, and may not be converged.", "d = χ⁽²⁾/2 in pm/V, with x, y and z along a, b and c: d₃₃ = +214, d₃₂ = +15.7, d₃₁ = +5.41, and symmetry gives the rest.", "Kurtz and Perry's root mean square over orientations, as for a powder, is 94.8 pm/V. With the pump and its harmonic polarised alike, d reaches 214 pm/V, along c.", "The electrons' refractive index at low frequency is 2.970 for light polarised along a, 3.000 along b and 2.983 along c. Miller's ratio, the powder's d over the cube of the mean susceptibility of 7.91, is 0.192 pm/V. The run bounds its own numerical error at 0.35 pm/V in an entry of d.", "The remaining notes are on the crystal's structure and ground state.", "In r²SCAN+rVV10, a gap as narrow as this crystal's is often half the real one, or less."]}, "run_times": {"this_property": ["r²SCAN DFPT Raman tensors and χ⁽²⁾ with their ground state (12 atoms, 4×4×4 k-mesh, 8×8×8 k-mesh for the density and further k-points of its own for the field's response): 27 min on 16 vCPUs (AMD EPYC)."]}}